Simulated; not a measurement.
{"formula": "Nb2Mo", "space_group": "I4/mmm", "property": "relaxed structure and formation energy", "method": {"name": "r²SCAN", "program": "dft", "known_error": "On alloys and other crystals with few anions or none in our tests, it missed measured formation enthalpies by 0.05 eV per atom and volumes by 1.5% on average. Its competing phases and elements may have used any of our builds. Put on one zero, their energies agreed within 0.13 meV per atom in nine of ten, but about one magnetic run in fifty ended in another state."}, "notes": ["A learned potential took the relaxation's first steps, and DFT finished it. No distortion of lower symmetry was looked for, except any that an order of spins or orbitals brings, so the crystal may be unstable against one.", "The hull is built from a list of measured and predicted phases of these elements, in the same method. Most of those were relaxed by a learned potential and then loosely by DFT, which in a few left the potential's cell as it was.", "In our tests the cohesive energies of 22 transition metals missed by 0.4 eV per atom on average, and a compound carries its elements' errors in proportion.", "The states at the Fermi level are averaged over about 0.1 eV.", "The formation energy is relative to bcc Nb and bcc Mo.", "Our list of phases has no other structure of this formula, so none was compared."], "values": {"formation_energy_eV_per_atom": -0.1, "energy_above_hull_meV_per_atom": 0, "cohesive_energy_eV_per_atom": 6.26, "band_gap_eV": 0.0, "states_at_fermi_level_per_eV_per_atom": 0.85, "unenhanced_sommerfeld_coefficient_mJ_per_K2_per_mol_of_atoms": 2.0, "density_g_per_cm3": 9.11, "volume_Å3_per_atom": 17.12, "magnetic_order": "none", "dimensions_of_bonding": 3, "is_polar": false, "nearest_neighbours_Å": {"Nb–Mo": 2.78}, "neighbours": {"Nb": "5 Mo (4 at 2.78 and 1 at 3.35 Å) and 9 Nb (4 at 2.89, 1 at 3.16 and 4 at 3.23 Å)", "Mo": "10 Nb (8 at 2.78 and 2 at 3.35 Å) and 4 Mo at 3.23 Å"}, "lowest_mixture_of_other_formulas": [{"formula": "Nb5Mo3", "space_group": "P4/mmm", "share_of_atoms": 0.889, "formation_energy_eV_per_atom": -0.11, "structure_is_from": "OQMD"}, {"formula": "Nb", "share_of_atoms": 0.111}], "energy_above_that_mixture_meV_per_atom": -2}, "structure": {"cell": {"a": 3.229, "c": 9.849}, "sites": [["Nb", "4e", 0, 0, 0.3396], ["Mo", "2a", 0, 0, 0]], "relaxed_in": "r²SCAN", "before_relaxation": {"source": "a calculated one from the Alexandria database", "space_group": "I4/mmm", "cell": {"a": 3.243, "c": 9.89}, "sites": [["Nb", "4e", 0, 0, 0.3391], ["Mo", "2a", 0, 0, 0]]}}, "notes_on_the_results": {"notes": ["The relaxed crystal is itself among the listed phases, one from Alexandria.", "No lower state came from starting with parallel or opposed spins."]}, "run_times": {"relaxation_and_ground_state": ["The learned potential PET-MAD, first guess at the structure, which DFT may not use (3 atoms): 12 s on 4 vCPUs (AMD EPYC).", "r²SCAN single point, 17 runs: from 5 s (3 atoms, 784 k-points, light settings) to 17 s (6 atoms, 400 k-points, spin-polarised, light settings) on 4 vCPUs (AMD EPYC), summing to 2.7 min.", "r²SCAN relaxation (3 atoms, 800 k-points, 6 steps): 10 s on 4 vCPUs (AMD EPYC).", "r²SCAN relaxation (3 atoms, 3,969 k-points, 4 steps): 8 s on 16 vCPUs (AMD EPYC).", "r²SCAN single point with band energies (3 atoms, 864 k-points, bands at 348 k-points): 12 s on 4 vCPUs (AMD EPYC).", "Together these used 15 vCPU-minutes."]}}